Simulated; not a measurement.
{"formula": "Sc12TiAl3", "space_group": "P4/mmm", "property": "a calculation that gave no result", "of": {"calculation": "magnetocrystalline anisotropy", "settings": {"functional": "r2SCAN", "self-consistent": false}}, "method": {"name": "magnetocrystalline anisotropy, for the crystal as relaxed in r²SCAN", "program": "dft"}, "notes": ["The remaining notes are on the crystal's structure and ground state.", "r²SCAN can give a metal moments that are too large, or that the real one lacks, and can choose the wrong order."], "structure": {"cell": {"a": 4.437, "c": 18.009}, "sites": [["Sc", "1a", 0, 0, 0], ["Sc", "1b", 0, 0, 0.5], ["Sc", "2g", 0, 0, 0.2547], ["Sc", "4i", 0, 0.5, 0.1287], ["Sc", "4i", 0, 0.5, 0.3763], ["Ti", "1c", 0.5, 0.5, 0], ["Al", "1d", 0.5, 0.5, 0.5], ["Al", "2h", 0.5, 0.5, 0.253]], "relaxed_in": "r²SCAN", "starting_structure": "a calculated one from the Alexandria database"}, "ground_state": {"method": "r²SCAN", "program": "dft", "energy_above_hull_meV_per_atom": 62, "magnetic_order": "ferrimagnetic"}, "notes_on_the_results": {"notes": ["The anisotropy is not settled, since the spins' response to spin–orbit coupling could not be solved."]}, "run_times": {"this_calculation": ["r²SCAN single point with force-theorem magnetic anisotropy, stopped by an error (16 atoms, 100 k-points, spin-polarised): 44 s on 16 vCPUs (AMD EPYC)."]}}